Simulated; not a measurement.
{"formula": "AgBiTeSe", "space_group": "P6_3mc", "property": "orbital make-up of the electronic states", "method": {"name": "r²SCAN+rVV10, with Löwdin's projections of the states", "program": "our DFT code", "known_error": "In our tests on 61 crystals, our DFT code and VASP agreed within 0.05 eV on a centre and 1 point on a share nine times in ten, but another choice of orbitals often changes a share by 10 to 60% of itself, and typically moves a centre by 0.1 eV, or by 0.3 for an early metal's d and 0.7 for a metal's p."}, "notes": ["Our DFT code projects the states on free atoms' orbitals, made orthogonal by Löwdin's method, and our own script averages over energy, so counts and shares are approximate.", "A shell's centre is the mean energy of the middle 80% of its filled states, over all its element's atoms, and its marks are the means around their 10% and 90% points. Its count includes its share of the bonds, so a formally empty shell has one too.", "Energies are from the valence-band top, and states are counted down to −12 eV, or −17 for Bi 6s, Bi 6p, Te 5s, Te 5p and Se 4p. A shell may have gaps between its marks, so its centre is a mean and needn't be a level. Weight in a distant band can pull a mark far out, and the centre too.", "The shares of the highest filled and the lowest empty state are means over any states that are degenerate with them. Those within 0.3 eV can differ, since a flatter band nearby can outweigh that state.", "The rest of the states lies in shells that aren't named, such as most elements' outer s, or in no orbital, as between the atoms. Most metals' empty p shells aren't projected on, so their neighbours' counts and shares take in part of that weight.", "These states are calculated without spin–orbit coupling, which would split Bi 6p, Se 4p and Te 5p, and could mix or swap the make-up of the band edges.", "The remaining notes are on the crystal's structure and ground state.", "The ground state's two gaps alone don't show whether spin–orbit coupling has inverted the bands.", "r²SCAN+rVV10 puts Cu's and Ag's filled d levels too high, so such a compound's gap is typically 0.6 to 1.1 eV too narrow, and can close.", "With spin–orbit coupling a gap in r²SCAN+rVV10 is usually too narrow, unless the bands are inverted, so it needn't be nearer the real one than the gap without."], "structure": {"cell": {"a": 4.369, "c": 14.462}, "sites": [["Ag", "2a", 0, 0, 0], ["Bi", "2b", "1/3", "2/3", 0.2229], ["Te", "2b", "1/3", "2/3", 0.5858], ["Se", "2a", 0, 0, 0.3213]], "relaxed_in": "r²SCAN+rVV10", "starting_structure": "a calculated one from the Alexandria database"}, "values": {"filled_shells": {"Ag 4d": {"electrons_per_atom": 9.9, "centre_eV": -3.62, "lower_mark_eV": -4.4, "upper_mark_eV": -2.0}, "Bi 6s": {"electrons_per_atom": 2.0, "centre_eV": -10.45, "lower_mark_eV": -13.3, "upper_mark_eV": -4.2}, "Bi 6p": {"electrons_per_atom": 2.4, "centre_eV": null, "lower_mark_eV": null, "upper_mark_eV": -1.2}, "Te 5s": {"electrons_per_atom": 1.8, "centre_eV": -10.78, "lower_mark_eV": -11.6, "upper_mark_eV": -7.1}, "Te 5p": {"electrons_per_atom": 4.6, "centre_eV": -2.22, "lower_mark_eV": -4.6, "upper_mark_eV": -0.4}, "Se 4p": {"electrons_per_atom": 4.6, "centre_eV": -2.57, "lower_mark_eV": -5.0, "upper_mark_eV": -0.6}}, "shares_within_0.3_eV_of_the_valence_band_top_percent": {"Te 5p": 46, "Se 4p": 25, "Ag 4d": 14, "Bi 6p": 7, "Bi 6s": 4, "Te 5s": 1, "the rest": 2}, "shares_within_0.3_eV_of_the_conduction_band_bottom_percent": {"Bi 6p": 57, "Te 5p": 10, "Te 5s": 7, "Se 4p": 5, "Ag 4d": 1, "the rest": 19}, "shares_of_the_highest_filled_state_percent": {"Te 5p": 60, "Ag 4d": 15, "Se 4p": 13, "Bi 6p": 10, "the rest": 2}, "shares_of_the_lowest_empty_state_percent": {"Bi 6p": 58, "Te 5s": 11, "Te 5p": 8, "Se 4p": 4, "Ag 4d": 1, "Bi 6s": 1, "the rest": 16}}, "ground_state": {"method": "r²SCAN+rVV10", "program": "our DFT code", "energy_above_hull_meV_per_atom": 42, "magnetic_order": "none"}, "notes_on_the_results": {"notes": ["Part of Bi 6p lies far down, among the s bands, which pull its lower mark down to −9.7 eV, and can pull its centre too, which comes out at −3.65 eV, so neither is given as a value."]}, "run_times": {"this_property": ["Our DFT code, r²SCAN+rVV10 single point with density of states (8 atoms, 147 k-points, 900-point k-mesh for the density of states): 23 s on 16 vCPUs (AMD EPYC)."]}}